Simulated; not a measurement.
{"material": "amorphous Hf₀.₇Nb₀.₃O₁.₈₄N₀.₂ on GaN", "family": "amorphous insulators on GaN and silicon carbide", "design": {"channel": "GaN", "host": "Hf", "guest": "Nb", "share": 0.3, "nitrogen": 0.1}, "what": "one periodic stack of amorphous Hf₀.₇Nb₀.₃O₁.₈₄N₀.₂ and GaN(0001), with two interfaces", "formula": "Ga120Hf24Nb10H18N128O70", "method": "Quenched from the melt with the learned potential PET-MAD, and partly relaxed in r²SCAN with the channel's inner planes held. The barriers use this stack's line-up, HSE06 edges for the channel, and dielectric-dependent PBE0 edges for the vibrating glass. The channel is two mirrored halves, whose backs are capped with hydrogen and face each other across a gap.", "check_against_measurements": {"summary": "Barriers for holes were compared with 18 photoemission values from three groups, mostly of simple oxides on GaN. A change of insulator within one group's values was 0.63 eV off, against 1.03 eV for predicting no change, but among the metal oxides alone it was hardly better than predicting no change. Barriers for electrons failed the same check (1.6 eV off, no better than no change), and oxynitrides, the interface's own dipole and the other properties are unchecked.", "properties": {"barrier for holes": {"bar": "missed, with an error in a change of 0.63 eV, where 0.5 was allowed and predicting no change gives 1.03", "least_change_taken_as_resolved": "0.65 eV"}}, "failed": {"barrier for electrons": "an error in a change of 1.63 eV, against a bar of 0.50 and 1.60 for predicting no change"}}, "known_limit": "Against 12 measured cases on GaN and SiC, ten of this method's conduction edges were within about 0.8 eV, as often high as low. MgO's was about 3 eV too low, and that of an oxide of Al and Ti 1.5 eV too high. So a change in the barrier for electrons between insulators was no better than predicting none.", "caveats": ["By our own rule, a cell is partly crystallised if its cations' strongest Bragg peak is over half a perfect crystal's. Glassy ones have 0.15 to 0.4 of it, and some lie between.", "The hybrid's gaps of these glasses can miss those of real films by about 2 eV either way. Silica's is 9.9 eV against a measured 8.9 (Afanas'ev and Stesmans, 2000), and MgO's barriers on GaN are 2.3 eV for holes and 0.1 for electrons, against a measured 1.2 and 2.8 (Supardan and colleagues, 2019)."], "against_photoemission": "This very pair wasn't compared. In the check's HfO₂ on GaN, the barrier for holes is 0.31 eV above the median of 2 series of measurements (whose values span 1.3 eV). Nitrogen moves the valence edge, and this design may miss by another amount.", "quench_ps": 13.8, "partly_crystallised": false, "strongest_bragg_peak_of_the_cations": 0.225, "barriers_ev": {"electrons": 1.184, "holes": 0.406}, "r2scan_gap_at_one_k_point_ev": 2.119, "largest_force_left_ev_angstrom": 0.061, "structure_from_learned_potential": {"lattice_angstrom": [[9.567, 5.524, 0.0], [-9.567, 5.524, 0.0], [0.0, 0.0, 44.261]], "sites_fractional": [["Ga", 0.0048, 0.5068, 0.6339], ["Ga", 0.1731, 0.8369, 0.6325], ["Ga", 0.0026, 0.0032, 0.6265], ["Ga", 0.171, 0.3383, 0.6329], ["Ga", 0.3373, 0.6697, 0.6323], ["Ga", 0.3412, 0.1728, 0.6355], ["Ga", 0.5038, 0.503, 0.6356], ["Ga", 0.6672, 0.8362, 0.6347], ["Ga", 0.5032, 0.0061, 0.6329], ["Ga", 0.6707, 0.34, 0.6353], ["Ga", 0.834, 0.6691, 0.6343], ["Ga", 0.8367, 0.1751, 0.6342], ["N", 0.1698, 0.6678, 0.6181], ["N", 0.3375, 0.0074, 0.6191], ["N", 0.1716, 0.17, 0.6198], ["N", 0.3384, 0.5018, 0.6193], ["N", 0.5028, 0.8392, 0.6191], ["N", 0.5059, 0.3396, 0.6199], ["N", 0.6684, 0.6701, 0.6197], ["N", 0.8351, 0.0051, 0.6203], ["N", 0.6708, 0.174, 0.619], ["N", 0.8368, 0.5031, 0.6197], ["N", 0.0028, 0.8359, 0.6194], ["N", 0.0041, 0.3388, 0.619], ["Ga", 0.1668, 0.6659, 0.5747], ["Ga", 0.3345, 0.0016, 0.5753], ["Ga", 0.1695, 0.1689, 0.5746], ["Ga", 0.3349, 0.5006, 0.5752], ["Ga", 0.5003, 0.8344, 0.5752], ["Ga", 0.5015, 0.3347, 0.5758], ["Ga", 0.6664, 0.6665, 0.5758], ["Ga", 0.8315, 0.0006, 0.5748], ["Ga", 0.6672, 0.1684, 0.5753], ["Ga", 0.8333, 0.4994, 0.5756], ["Ga", 1.0, 0.8314, 0.5745], ["Ga", 0.0005, 0.3345, 0.5752], ["N", 0.0, 0.5, 0.5608], ["N", 0.1667, 0.8333, 0.5608], ["N", 0.0, 0.0, 0.5608], ["N", 0.1667, 0.3333, 0.5608], ["N", 0.3333, 0.6667, 0.5608], ["N", 0.3333, 0.1667, 0.5608], ["N", 0.5, 0.5, 0.5608], ["N", 0.6667, 0.8333, 0.5608], ["N", 0.5, 0.0, 0.5608], ["N", 0.6667, 0.3333, 0.5608], ["N", 0.8333, 0.6667, 0.5608], ["N", 0.8333, 0.1667, 0.5608], ["Ga", 0.0, 0.5, 0.5166], ["Ga", 0.1667, 0.8333, 0.5166], ["Ga", 0.0, 0.0, 0.5166], ["Ga", 0.1667, 0.3333, 0.5166], ["Ga", 0.3333, 0.6667, 0.5166], ["Ga", 0.3333, 0.1667, 0.5166], ["Ga", 0.5, 0.5, 0.5166], ["Ga", 0.6667, 0.8333, 0.5166], ["Ga", 0.5, 0.0, 0.5166], ["Ga", 0.6667, 0.3333, 0.5166], ["Ga", 0.8333, 0.6667, 0.5166], ["Ga", 0.8333, 0.1667, 0.5166], ["N", 0.1667, 0.6667, 0.5021], ["N", 0.3333, 1.0, 0.5021], ["N", 0.1667, 0.1667, 0.5021], ["N", 0.3333, 0.5, 0.5021], ["N", 0.5, 0.8333, 0.5021], ["N", 0.5, 0.3333, 0.5021], ["N", 0.6667, 0.6667, 0.5021], ["N", 0.8333, 1.0, 0.5021], ["N", 0.6667, 0.1667, 0.5021], ["N", 0.8333, 0.5, 0.5021], ["N", 0.0, 0.8333, 0.5021], ["N", 1.0, 0.3333, 0.5021], ["Ga", 0.1667, 0.6667, 0.4579], ["Ga", 0.3333, 1.0, 0.4579], ["Ga", 0.1667, 0.1667, 0.4579], ["Ga", 0.3333, 0.5, 0.4579], ["Ga", 0.5, 0.8333, 0.4579], ["Ga", 0.5, 0.3333, 0.4579], ["Ga", 0.6667, 0.6667, 0.4579], ["Ga", 0.8333, 1.0, 0.4579], ["Ga", 0.6667, 0.1667, 0.4579], ["Ga", 0.8333, 0.5, 0.4579], ["Ga", 0.0, 0.8333, 0.4579], ["Ga", 1.0, 0.3333, 0.4579], ["N", 0.0, 0.5, 0.4434], ["N", 0.1667, 0.8333, 0.4434], ["N", 0.0, 0.0, 0.4434], ["N", 0.1667, 0.3333, 0.4434], ["N", 0.3333, 0.6667, 0.4434], ["N", 0.3333, 0.1667, 0.4434], ["N", 0.5, 0.5, 0.4434], ["N", 0.6667, 0.8333, 0.4434], ["N", 0.5, 0.0, 0.4434], ["N", 0.6667, 0.3333, 0.4434], ["N", 0.8333, 0.6667, 0.4434], ["N", 0.8333, 0.1667, 0.4434], ["Ga", 0.0, 0.5, 0.3992], ["Ga", 0.1667, 0.8333, 0.3992], ["Ga", 0.0, 0.0, 0.3992], ["Ga", 0.1667, 0.3333, 0.3992], ["Ga", 0.3333, 0.6667, 0.3992], ["Ga", 0.3333, 0.1667, 0.3992], ["Ga", 0.5, 0.5, 0.3992], ["Ga", 0.6667, 0.8333, 0.3992], ["Ga", 0.5, 0.0, 0.3992], ["Ga", 0.6667, 0.3333, 0.3992], ["Ga", 0.8333, 0.6667, 0.3992], ["Ga", 0.8333, 0.1667, 0.3992], ["N", 0.1667, 0.6667, 0.3847], ["N", 0.3333, 1.0, 0.3847], ["N", 0.1667, 0.1667, 0.3847], ["N", 0.3333, 0.5, 0.3847], ["N", 0.5, 0.8333, 0.3847], ["N", 0.5, 0.3333, 0.3847], ["N", 0.6667, 0.6667, 0.3847], ["N", 0.8333, 1.0, 0.3847], ["N", 0.6667, 0.1667, 0.3847], ["N", 0.8333, 0.5, 0.3847], ["N", 0.0, 0.8333, 0.3847], ["N", 1.0, 0.3333, 0.3847], ["H", 0.3333, 1.0, 0.3617], ["H", 0.1667, 0.1667, 0.3617], ["H", 0.3333, 0.5, 0.3617], ["H", 0.5, 0.8333, 0.3617], ["H", 0.6667, 0.6667, 0.3617], ["H", 0.6667, 0.1667, 0.3617], ["H", 0.8333, 0.5, 0.3617], ["H", 0.0, 0.8333, 0.3617], ["H", 1.0, 0.3333, 0.3617], ["Ga", 0.9991, 0.4963, 0.9993], ["Ga", 0.1581, 0.8256, 0.002], ["Ga", 0.9912, 0.9905, 0.9997], ["Ga", 0.1625, 0.3318, 0.0008], ["Ga", 0.329, 0.6643, 0.0019], ["Ga", 0.3246, 0.1586, 0.9992], ["Ga", 0.4906, 0.4923, 0.9998], ["Ga", 0.6615, 0.8284, 0.9994], ["Ga", 0.4922, 0.9912, 0.9994], ["Ga", 0.6637, 0.3288, 0.0075], ["Ga", 0.8223, 0.6588, 0.0014], ["Ga", 0.8342, 0.1614, 0.9993], ["N", 0.1621, 0.6628, 0.0157], ["N", 0.3287, 0.9959, 0.0144], ["N", 0.1598, 0.1609, 0.0135], ["N", 0.3295, 0.4969, 0.0154], ["N", 0.4974, 0.8309, 0.0149], ["N", 0.4935, 0.3249, 0.0145], ["N", 0.6551, 0.6602, 0.0149], ["N", 0.8277, 0.9929, 0.015], ["N", 0.6625, 0.1595, 0.0129], ["N", 0.8315, 0.4943, 0.0153], ["N", 0.9918, 0.8262, 0.0156], ["N", 0.9955, 0.329, 0.0149], ["Ga", 0.1661, 0.6661, 0.0592], ["Ga", 0.333, 0.9995, 0.0585], ["Ga", 0.1655, 0.1658, 0.0582], ["Ga", 0.3331, 0.4999, 0.059], ["Ga", 0.5003, 0.8329, 0.0587], ["Ga", 0.4976, 0.3325, 0.0594], ["Ga", 0.665, 0.6664, 0.0586], ["Ga", 0.8328, 0.9987, 0.0586], ["Ga", 0.6665, 0.1637, 0.0589], ["Ga", 0.8353, 0.5012, 0.0596], ["Ga", 0.9991, 0.8332, 0.0591], ["Ga", 0.9996, 0.333, 0.0586], ["N", 0.0, 0.5, 0.0731], ["N", 0.1667, 0.8333, 0.0731], ["N", 0.0, 0.0, 0.0731], ["N", 0.1667, 0.3333, 0.0731], ["N", 0.3333, 0.6667, 0.0731], ["N", 0.3333, 0.1667, 0.0731], ["N", 0.5, 0.5, 0.0731], ["N", 0.6667, 0.8333, 0.0731], ["N", 0.5, 0.0, 0.0731], ["N", 0.6667, 0.3333, 0.0731], ["N", 0.8333, 0.6667, 0.0731], ["N", 0.8333, 0.1667, 0.0731], ["Ga", 0.0, 0.5, 0.1174], ["Ga", 0.1667, 0.8333, 0.1174], ["Ga", 0.0, 0.0, 0.1174], ["Ga", 0.1667, 0.3333, 0.1174], ["Ga", 0.3333, 0.6667, 0.1174], ["Ga", 0.3333, 0.1667, 0.1174], ["Ga", 0.5, 0.5, 0.1174], ["Ga", 0.6667, 0.8333, 0.1174], ["Ga", 0.5, 0.0, 0.1174], ["Ga", 0.6667, 0.3333, 0.1174], ["Ga", 0.8333, 0.6667, 0.1174], ["Ga", 0.8333, 0.1667, 0.1174], ["N", 0.1667, 0.6667, 0.1318], ["N", 0.3333, 1.0, 0.1318], ["N", 0.1667, 0.1667, 0.1318], ["N", 0.3333, 0.5, 0.1318], ["N", 0.5, 0.8333, 0.1318], ["N", 0.5, 0.3333, 0.1318], ["N", 0.6667, 0.6667, 0.1318], ["N", 0.8333, 1.0, 0.1318], ["N", 0.6667, 0.1667, 0.1318], ["N", 0.8333, 0.5, 0.1318], ["N", 0.0, 0.8333, 0.1318], ["N", 1.0, 0.3333, 0.1318], ["Ga", 0.1667, 0.6667, 0.176], ["Ga", 0.3333, 1.0, 0.176], ["Ga", 0.1667, 0.1667, 0.176], ["Ga", 0.3333, 0.5, 0.176], ["Ga", 0.5, 0.8333, 0.176], ["Ga", 0.5, 0.3333, 0.176], ["Ga", 0.6667, 0.6667, 0.176], ["Ga", 0.8333, 1.0, 0.176], ["Ga", 0.6667, 0.1667, 0.176], ["Ga", 0.8333, 0.5, 0.176], ["Ga", 0.0, 0.8333, 0.176], ["Ga", 1.0, 0.3333, 0.176], ["N", 0.0, 0.5, 0.1905], ["N", 0.1667, 0.8333, 0.1905], ["N", 0.0, 0.0, 0.1905], ["N", 0.1667, 0.3333, 0.1905], ["N", 0.3333, 0.6667, 0.1905], ["N", 0.3333, 0.1667, 0.1905], ["N", 0.5, 0.5, 0.1905], ["N", 0.6667, 0.8333, 0.1905], ["N", 0.5, 0.0, 0.1905], ["N", 0.6667, 0.3333, 0.1905], ["N", 0.8333, 0.6667, 0.1905], ["N", 0.8333, 0.1667, 0.1905], ["Ga", 0.0, 0.5, 0.2347], ["Ga", 0.1667, 0.8333, 0.2347], ["Ga", 0.0, 0.0, 0.2347], ["Ga", 0.1667, 0.3333, 0.2347], ["Ga", 0.3333, 0.6667, 0.2347], ["Ga", 0.3333, 0.1667, 0.2347], ["Ga", 0.5, 0.5, 0.2347], ["Ga", 0.6667, 0.8333, 0.2347], ["Ga", 0.5, 0.0, 0.2347], ["Ga", 0.6667, 0.3333, 0.2347], ["Ga", 0.8333, 0.6667, 0.2347], ["Ga", 0.8333, 0.1667, 0.2347], ["N", 0.1667, 0.6667, 0.2492], ["N", 0.3333, 1.0, 0.2492], ["N", 0.1667, 0.1667, 0.2492], ["N", 0.3333, 0.5, 0.2492], ["N", 0.5, 0.8333, 0.2492], ["N", 0.5, 0.3333, 0.2492], ["N", 0.6667, 0.6667, 0.2492], ["N", 0.8333, 1.0, 0.2492], ["N", 0.6667, 0.1667, 0.2492], ["N", 0.8333, 0.5, 0.2492], ["N", 0.0, 0.8333, 0.2492], ["N", 1.0, 0.3333, 0.2492], ["H", 0.3333, 1.0, 0.2722], ["H", 0.1667, 0.1667, 0.2722], ["H", 0.3333, 0.5, 0.2722], ["H", 0.5, 0.8333, 0.2722], ["H", 0.6667, 0.6667, 0.2722], ["H", 0.6667, 0.1667, 0.2722], ["H", 0.8333, 0.5, 0.2722], ["H", 0.0, 0.8333, 0.2722], ["H", 1.0, 0.3333, 0.2722], ["O", 0.2917, 0.97, 0.7797], ["Nb", 0.5419, 0.8175, 0.8204], ["O", 0.395, 0.7226, 0.7283], ["Hf", 0.1428, 0.7773, 0.7619], ["O", 0.1562, 0.1374, 0.895], ["Hf", 0.2161, 0.7056, 0.7003], ["O", 0.1877, 0.3563, 0.9596], ["O", 0.4183, 0.3863, 0.9004], ["O", 0.3024, 0.1398, 0.9567], ["O", 0.6311, 0.3538, 0.9142], ["O", 0.5416, 0.0492, 0.6737], ["O", 0.5005, 0.5056, 0.6784], ["Nb", 0.6956, 0.153, 0.8104], ["O", 0.265, 0.7116, 0.7812], ["O", 0.5301, 0.1969, 0.7275], ["O", 0.9155, 0.1299, 0.8965], ["Nb", 0.9334, 0.5196, 0.8818], ["Nb", 0.6769, 0.1778, 0.6984], ["O", 0.0309, 0.0805, 0.8441], ["O", 0.9945, 0.2385, 0.7316], ["O", 0.4589, 0.9609, 0.9577], ["O", 0.6767, 0.5096, 0.731], ["N", 0.634, 0.2289, 0.8542], ["O", 0.7027, 0.0326, 0.8409], ["O", 0.7543, 0.8777, 0.8008], ["O", 0.7266, 0.5773, 0.7981], ["O", 0.1244, 0.6047, 0.897], ["O", 0.356, 0.8568, 0.9039], ["Hf", 0.2702, 0.278, 0.9296], ["O", 0.6147, 0.7371, 0.8505], ["O", 0.137, 0.5108, 0.7282], ["N", 0.486, 0.6698, 0.7906], ["O", 0.8016, 0.5171, 0.8493], ["O", 0.1553, 0.3608, 0.9053], ["O", 0.914, 0.8132, 0.8431], ["Hf", 0.9699, 0.9544, 0.8037], ["O", 0.8498, 0.1824, 0.7844], ["O", 0.1291, 0.8879, 0.9073], ["O", 0.8374, 0.6566, 0.6747], ["O", 0.2986, 0.879, 0.7298], ["O", 0.6701, 0.7758, 0.7387], ["Hf", 0.6354, 0.5198, 0.9321], ["Nb", 0.2748, 0.2866, 0.7746], ["O", 0.8499, 0.3632, 0.7261], ["O", 0.3468, 0.6627, 0.674], ["O", 0.0193, 0.5188, 0.6771], ["O", 0.8548, 0.3481, 0.9002], ["Nb", 0.5167, 0.274, 0.8798], ["O", 0.6221, 0.6482, 0.9029], ["Hf", 0.9779, 0.3705, 0.7626], ["Nb", 0.324, 0.5977, 0.7635], ["Hf", 0.5161, 0.6795, 0.7003], ["O", 0.2012, 0.8265, 0.6716], ["O", 0.8482, 0.1421, 0.9593], ["Nb", 0.0873, 0.2588, 0.8669], ["O", 0.4674, 0.4437, 0.9592], ["O", 0.0077, 0.5619, 0.7764], ["O", 0.654, 0.0477, 0.7306], ["Hf", 0.755, 0.6722, 0.8683], ["O", 0.3929, 0.1166, 0.9001], ["N", 0.867, 0.6216, 0.9024], ["N", 0.7942, 0.6335, 0.9606], ["O", 0.7858, 0.3686, 0.8028], ["Hf", 0.9577, 0.7818, 0.9362], ["N", 0.8432, 0.2102, 0.6765], ["O", 0.0074, 0.7974, 0.7899], ["N", 0.1893, 0.9215, 0.8508], ["O", 0.2568, 0.3926, 0.8507], ["O", 0.3648, 0.2093, 0.6755], ["Hf", 0.6142, 0.6013, 0.764], ["O", 0.4381, 0.5158, 0.7373], ["Hf", 0.3066, 0.9723, 0.933], ["O", 0.1538, 0.3322, 0.6745], ["O", 0.6525, 0.9818, 0.9079], ["Hf", 0.7547, 0.9685, 0.7596], ["Hf", 0.6058, 0.3769, 0.8174], ["O", 0.4079, 0.2346, 0.84], ["Hf", 0.761, 0.1568, 0.8795], ["N", 0.1872, 0.4004, 0.7775], ["Hf", 0.8282, 0.9987, 0.9316], ["Hf", 0.8454, 0.5407, 0.7059], ["Hf", 0.9189, 0.6004, 0.8107], ["Hf", 0.3421, 0.0461, 0.8213], ["O", 0.9482, 0.0065, 0.7628], ["O", 0.4169, 0.9149, 0.8342], ["O", 0.6515, 0.8384, 0.957], ["Nb", 0.0644, 0.9564, 0.873], ["O", 0.6743, 0.352, 0.6795], ["O", 0.0298, 0.6896, 0.7239], ["O", 0.4683, 0.3942, 0.7873], ["O", 0.1416, 0.829, 0.9605], ["O", 0.3323, 0.6716, 0.9603], ["O", 0.1885, 0.1231, 0.7979], ["Hf", 0.1776, 0.5189, 0.9333], ["Hf", 0.257, 0.7704, 0.8631], ["O", 0.9472, 0.288, 0.8515], ["O", 0.961, 0.9545, 0.958], ["Hf", 0.4675, 0.0256, 0.7535], ["O", 0.5337, 0.1753, 0.7945], ["N", 0.586, 0.974, 0.7868], ["Nb", 0.0215, 0.3441, 0.6974], ["O", 0.6537, 0.8271, 0.6753], ["O", 0.301, 0.2398, 0.7364], ["O", 0.3697, 0.6825, 0.8473], ["O", 0.8873, 0.8675, 0.9012], ["Hf", 0.4693, 0.335, 0.7074], ["O", 0.0286, 0.5033, 0.9591], ["Hf", 0.4343, 0.5562, 0.8707], ["O", 0.3797, 0.6268, 0.9077], ["O", 0.0632, 0.6318, 0.8438], ["O", 0.5715, 0.4803, 0.855], ["Hf", 0.4864, 0.8135, 0.9299]]}, "structure_after_r2scan": {"lattice_angstrom": [[9.567, 5.524, 0.0], [-9.567, 5.524, 0.0], [0.0, 0.0, 44.261]], "sites_fractional": [["Ga", 0.0062, 0.5067, 0.6338], ["Ga", 0.1749, 0.837, 0.6326], ["Ga", 0.0041, 0.0035, 0.627], ["Ga", 0.1723, 0.3387, 0.6325], ["Ga", 0.3387, 0.6699, 0.6324], ["Ga", 0.343, 0.1737, 0.6358], ["Ga", 0.5056, 0.5034, 0.6355], ["Ga", 0.6686, 0.8362, 0.6344], ["Ga", 0.5047, 0.0064, 0.633], ["Ga", 0.6723, 0.3401, 0.6353], ["Ga", 0.8354, 0.6689, 0.6344], ["Ga", 0.8382, 0.1756, 0.6339], ["N", 0.1715, 0.6681, 0.618], ["N", 0.3391, 0.0083, 0.6192], ["N", 0.1731, 0.1702, 0.6198], ["N", 0.3401, 0.5023, 0.6191], ["N", 0.5042, 0.8397, 0.619], ["N", 0.5075, 0.3401, 0.6198], ["N", 0.6702, 0.6703, 0.6195], ["N", 0.8368, 0.0054, 0.62], ["N", 0.6719, 0.1745, 0.6188], ["N", 0.8383, 0.5032, 0.6195], ["N", 0.0046, 0.8363, 0.6195], ["N", 0.0058, 0.3393, 0.6186], ["Ga", 0.167, 0.6659, 0.5748], ["Ga", 0.3347, 0.0018, 0.5755], ["Ga", 0.1697, 0.1688, 0.5749], ["Ga", 0.3351, 0.5007, 0.5753], ["Ga", 0.5003, 0.8344, 0.5753], ["Ga", 0.5018, 0.3349, 0.576], ["Ga", 0.6665, 0.6663, 0.5758], ["Ga", 0.8317, 0.0006, 0.575], ["Ga", 0.6672, 0.1684, 0.5754], ["Ga", 0.8335, 0.4994, 0.5757], ["Ga", 0.0002, 0.8316, 0.5748], ["Ga", 0.0005, 0.3346, 0.5752], ["N", 0.0, 0.5, 0.5608], ["N", 0.1667, 0.8333, 0.5608], ["N", 0.0, 0.0, 0.5608], ["N", 0.1667, 0.3333, 0.5608], ["N", 0.3333, 0.6667, 0.5608], ["N", 0.3333, 0.1667, 0.5608], ["N", 0.5, 0.5, 0.5608], ["N", 0.6667, 0.8333, 0.5608], ["N", 0.5, 0.0, 0.5608], ["N", 0.6667, 0.3333, 0.5608], ["N", 0.8333, 0.6667, 0.5608], ["N", 0.8333, 0.1667, 0.5608], ["Ga", 0.0, 0.5, 0.5166], ["Ga", 0.1667, 0.8333, 0.5166], ["Ga", 0.0, 0.0, 0.5166], ["Ga", 0.1667, 0.3333, 0.5166], ["Ga", 0.3333, 0.6667, 0.5166], ["Ga", 0.3333, 0.1667, 0.5166], ["Ga", 0.5, 0.5, 0.5166], ["Ga", 0.6667, 0.8333, 0.5166], ["Ga", 0.5, 0.0, 0.5166], ["Ga", 0.6667, 0.3333, 0.5166], ["Ga", 0.8333, 0.6667, 0.5166], ["Ga", 0.8333, 0.1667, 0.5166], ["N", 0.1667, 0.6667, 0.5021], ["N", 0.3333, 1.0, 0.5021], ["N", 0.1667, 0.1667, 0.5021], ["N", 0.3333, 0.5, 0.5021], ["N", 0.5, 0.8333, 0.5021], ["N", 0.5, 0.3333, 0.5021], ["N", 0.6667, 0.6667, 0.5021], ["N", 0.8333, 1.0, 0.5021], ["N", 0.6667, 0.1667, 0.5021], ["N", 0.8333, 0.5, 0.5021], ["N", 0.0, 0.8333, 0.5021], ["N", 1.0, 0.3333, 0.5021], ["Ga", 0.1667, 0.6667, 0.4579], ["Ga", 0.3333, 1.0, 0.4579], ["Ga", 0.1667, 0.1667, 0.4579], ["Ga", 0.3333, 0.5, 0.4579], ["Ga", 0.5, 0.8333, 0.4579], ["Ga", 0.5, 0.3333, 0.4579], ["Ga", 0.6667, 0.6667, 0.4579], ["Ga", 0.8333, 1.0, 0.4579], ["Ga", 0.6667, 0.1667, 0.4579], ["Ga", 0.8333, 0.5, 0.4579], ["Ga", 0.0, 0.8333, 0.4579], ["Ga", 1.0, 0.3333, 0.4579], ["N", 0.0, 0.5, 0.4434], ["N", 0.1667, 0.8333, 0.4434], ["N", 0.0, 0.0, 0.4434], ["N", 0.1667, 0.3333, 0.4434], ["N", 0.3333, 0.6667, 0.4434], ["N", 0.3333, 0.1667, 0.4434], ["N", 0.5, 0.5, 0.4434], ["N", 0.6667, 0.8333, 0.4434], ["N", 0.5, 0.0, 0.4434], ["N", 0.6667, 0.3333, 0.4434], ["N", 0.8333, 0.6667, 0.4434], ["N", 0.8333, 0.1667, 0.4434], ["Ga", 0.0, 0.5, 0.3992], ["Ga", 0.1667, 0.8333, 0.3992], ["Ga", 0.0, 0.0, 0.3992], ["Ga", 0.1667, 0.3333, 0.3992], ["Ga", 0.3333, 0.6667, 0.3992], ["Ga", 0.3333, 0.1667, 0.3992], ["Ga", 0.5, 0.5, 0.3992], ["Ga", 0.6667, 0.8333, 0.3992], ["Ga", 0.5, 0.0, 0.3992], ["Ga", 0.6667, 0.3333, 0.3992], ["Ga", 0.8333, 0.6667, 0.3992], ["Ga", 0.8333, 0.1667, 0.3992], ["N", 0.1667, 0.6667, 0.3847], ["N", 0.3333, 1.0, 0.3847], ["N", 0.1667, 0.1667, 0.3847], ["N", 0.3333, 0.5, 0.3847], ["N", 0.5, 0.8333, 0.3847], ["N", 0.5, 0.3333, 0.3847], ["N", 0.6667, 0.6667, 0.3847], ["N", 0.8333, 1.0, 0.3847], ["N", 0.6667, 0.1667, 0.3847], ["N", 0.8333, 0.5, 0.3847], ["N", 0.0, 0.8333, 0.3847], ["N", 1.0, 0.3333, 0.3847], ["H", 0.3333, 1.0, 0.3617], ["H", 0.1667, 0.1667, 0.3617], ["H", 0.3333, 0.5, 0.3617], ["H", 0.5, 0.8333, 0.3617], ["H", 0.6667, 0.6667, 0.3617], ["H", 0.6667, 0.1667, 0.3617], ["H", 0.8333, 0.5, 0.3617], ["H", 0.0, 0.8333, 0.3617], ["H", 1.0, 0.3333, 0.3617], ["Ga", 0.9993, 0.4974, 0.9989], ["Ga", 0.1585, 0.8267, 0.0018], ["Ga", 0.9915, 0.9916, 0.9996], ["Ga", 0.1629, 0.3328, 0.0004], ["Ga", 0.3292, 0.6651, 0.0015], ["Ga", 0.3247, 0.1598, 0.9989], ["Ga", 0.4912, 0.4935, 0.9995], ["Ga", 0.6616, 0.8296, 0.9992], ["Ga", 0.492, 0.9919, 0.999], ["Ga", 0.6643, 0.3304, 0.0069], ["Ga", 0.8224, 0.6598, 0.001], ["Ga", 0.8347, 0.1626, 0.9989], ["N", 0.1627, 0.6637, 0.0156], ["N", 0.3289, 0.9971, 0.0143], ["N", 0.1601, 0.1621, 0.0135], ["N", 0.3298, 0.4979, 0.0152], ["N", 0.4975, 0.8318, 0.0148], ["N", 0.4937, 0.3259, 0.0144], ["N", 0.6553, 0.6612, 0.0148], ["N", 0.8279, 0.9939, 0.0149], ["N", 0.6627, 0.1605, 0.0128], ["N", 0.8323, 0.4957, 0.0152], ["N", 0.9922, 0.8274, 0.0155], ["N", 0.9961, 0.3301, 0.0147], ["Ga", 0.1662, 0.6662, 0.0589], ["Ga", 0.333, 0.9998, 0.0583], ["Ga", 0.1652, 0.1659, 0.058], ["Ga", 0.333, 0.5, 0.0587], ["Ga", 0.5002, 0.833, 0.0585], ["Ga", 0.4976, 0.3326, 0.0591], ["Ga", 0.6648, 0.6666, 0.0585], ["Ga", 0.8327, 0.9987, 0.0584], ["Ga", 0.6665, 0.1639, 0.0586], ["Ga", 0.8355, 0.5013, 0.0593], ["Ga", 0.9991, 0.8332, 0.0589], ["Ga", 0.9997, 0.3332, 0.0583], ["N", 0.0, 0.5, 0.0731], ["N", 0.1667, 0.8333, 0.0731], ["N", 0.0, 0.0, 0.0731], ["N", 0.1667, 0.3333, 0.0731], ["N", 0.3333, 0.6667, 0.0731], ["N", 0.3333, 0.1667, 0.0731], ["N", 0.5, 0.5, 0.0731], ["N", 0.6667, 0.8333, 0.0731], ["N", 0.5, 0.0, 0.0731], ["N", 0.6667, 0.3333, 0.0731], ["N", 0.8333, 0.6667, 0.0731], ["N", 0.8333, 0.1667, 0.0731], ["Ga", 0.0, 0.5, 0.1174], ["Ga", 0.1667, 0.8333, 0.1174], ["Ga", 0.0, 0.0, 0.1174], ["Ga", 0.1667, 0.3333, 0.1174], ["Ga", 0.3333, 0.6667, 0.1174], ["Ga", 0.3333, 0.1667, 0.1174], ["Ga", 0.5, 0.5, 0.1174], ["Ga", 0.6667, 0.8333, 0.1174], ["Ga", 0.5, 0.0, 0.1174], ["Ga", 0.6667, 0.3333, 0.1174], ["Ga", 0.8333, 0.6667, 0.1174], ["Ga", 0.8333, 0.1667, 0.1174], ["N", 0.1667, 0.6667, 0.1318], ["N", 0.3333, 1.0, 0.1318], ["N", 0.1667, 0.1667, 0.1318], ["N", 0.3333, 0.5, 0.1318], ["N", 0.5, 0.8333, 0.1318], ["N", 0.5, 0.3333, 0.1318], ["N", 0.6667, 0.6667, 0.1318], ["N", 0.8333, 1.0, 0.1318], ["N", 0.6667, 0.1667, 0.1318], ["N", 0.8333, 0.5, 0.1318], ["N", 0.0, 0.8333, 0.1318], ["N", 1.0, 0.3333, 0.1318], ["Ga", 0.1667, 0.6667, 0.176], ["Ga", 0.3333, 1.0, 0.176], ["Ga", 0.1667, 0.1667, 0.176], ["Ga", 0.3333, 0.5, 0.176], ["Ga", 0.5, 0.8333, 0.176], ["Ga", 0.5, 0.3333, 0.176], ["Ga", 0.6667, 0.6667, 0.176], ["Ga", 0.8333, 1.0, 0.176], ["Ga", 0.6667, 0.1667, 0.176], ["Ga", 0.8333, 0.5, 0.176], ["Ga", 0.0, 0.8333, 0.176], ["Ga", 1.0, 0.3333, 0.176], ["N", 0.0, 0.5, 0.1905], ["N", 0.1667, 0.8333, 0.1905], ["N", 0.0, 0.0, 0.1905], ["N", 0.1667, 0.3333, 0.1905], ["N", 0.3333, 0.6667, 0.1905], ["N", 0.3333, 0.1667, 0.1905], ["N", 0.5, 0.5, 0.1905], ["N", 0.6667, 0.8333, 0.1905], ["N", 0.5, 0.0, 0.1905], ["N", 0.6667, 0.3333, 0.1905], ["N", 0.8333, 0.6667, 0.1905], ["N", 0.8333, 0.1667, 0.1905], ["Ga", 0.0, 0.5, 0.2347], ["Ga", 0.1667, 0.8333, 0.2347], ["Ga", 0.0, 0.0, 0.2347], ["Ga", 0.1667, 0.3333, 0.2347], ["Ga", 0.3333, 0.6667, 0.2347], ["Ga", 0.3333, 0.1667, 0.2347], ["Ga", 0.5, 0.5, 0.2347], ["Ga", 0.6667, 0.8333, 0.2347], ["Ga", 0.5, 0.0, 0.2347], ["Ga", 0.6667, 0.3333, 0.2347], ["Ga", 0.8333, 0.6667, 0.2347], ["Ga", 0.8333, 0.1667, 0.2347], ["N", 0.1667, 0.6667, 0.2492], ["N", 0.3333, 1.0, 0.2492], ["N", 0.1667, 0.1667, 0.2492], ["N", 0.3333, 0.5, 0.2492], ["N", 0.5, 0.8333, 0.2492], ["N", 0.5, 0.3333, 0.2492], ["N", 0.6667, 0.6667, 0.2492], ["N", 0.8333, 1.0, 0.2492], ["N", 0.6667, 0.1667, 0.2492], ["N", 0.8333, 0.5, 0.2492], ["N", 0.0, 0.8333, 0.2492], ["N", 1.0, 0.3333, 0.2492], ["H", 0.3333, 1.0, 0.2722], ["H", 0.1667, 0.1667, 0.2722], ["H", 0.3333, 0.5, 0.2722], ["H", 0.5, 0.8333, 0.2722], ["H", 0.6667, 0.6667, 0.2722], ["H", 0.6667, 0.1667, 0.2722], ["H", 0.8333, 0.5, 0.2722], ["H", 0.0, 0.8333, 0.2722], ["H", 1.0, 0.3333, 0.2722], ["O", 0.2938, 0.9667, 0.7794], ["Nb", 0.5378, 0.8158, 0.82], ["O", 0.3989, 0.7219, 0.728], ["Hf", 0.1441, 0.7764, 0.7618], ["O", 0.1567, 0.14, 0.8945], ["Hf", 0.2206, 0.7056, 0.7005], ["O", 0.187, 0.3566, 0.9593], ["O", 0.4181, 0.3889, 0.9002], ["O", 0.3026, 0.1415, 0.9566], ["O", 0.6324, 0.3572, 0.9133], ["O", 0.545, 0.051, 0.6735], ["O", 0.5064, 0.5076, 0.6779], ["Nb", 0.6941, 0.1518, 0.8103], ["O", 0.2647, 0.7067, 0.78], ["O", 0.5342, 0.1989, 0.7273], ["O", 0.9161, 0.1315, 0.8964], ["Nb", 0.9319, 0.5221, 0.8819], ["Nb", 0.6802, 0.1785, 0.6985], ["O", 0.0325, 0.0822, 0.8436], ["O", 0.9937, 0.2346, 0.731], ["O", 0.4589, 0.9625, 0.9576], ["O", 0.682, 0.5116, 0.7309], ["N", 0.6335, 0.2281, 0.8538], ["O", 0.6988, 0.0286, 0.8406], ["O", 0.756, 0.8755, 0.7998], ["O", 0.7291, 0.5785, 0.7981], ["O", 0.123, 0.6076, 0.8972], ["O", 0.3574, 0.8599, 0.9036], ["Hf", 0.2701, 0.279, 0.929], ["O", 0.6116, 0.7345, 0.8496], ["O", 0.1404, 0.5081, 0.7271], ["N", 0.487, 0.6683, 0.79], ["O", 0.8022, 0.5181, 0.8492], ["O", 0.1575, 0.3646, 0.9047], ["O", 0.9133, 0.8155, 0.8435], ["Hf", 0.971, 0.9525, 0.8037], ["O", 0.8484, 0.1823, 0.7837], ["O", 0.129, 0.8878, 0.9071], ["O", 0.8421, 0.6565, 0.6745], ["O", 0.3019, 0.878, 0.7296], ["O", 0.6743, 0.7774, 0.7382], ["Hf", 0.6349, 0.5213, 0.9314], ["Nb", 0.2776, 0.2833, 0.7747], ["O", 0.8533, 0.3614, 0.7253], ["O", 0.3505, 0.6618, 0.6737], ["O", 0.0202, 0.5167, 0.6765], ["O", 0.8552, 0.3481, 0.8991], ["Nb", 0.5165, 0.2749, 0.8793], ["O", 0.6205, 0.6497, 0.9024], ["Hf", 0.9815, 0.3682, 0.7625], ["Nb", 0.3274, 0.5953, 0.7628], ["Hf", 0.5215, 0.6805, 0.7002], ["O", 0.2073, 0.8254, 0.6713], ["O", 0.8489, 0.1441, 0.959], ["Nb", 0.0861, 0.2587, 0.8665], ["O", 0.4688, 0.446, 0.9591], ["O", 0.0084, 0.5585, 0.776], ["O", 0.6564, 0.0477, 0.7302], ["Hf", 0.7522, 0.672, 0.8675], ["O", 0.3913, 0.1199, 0.9003], ["N", 0.8648, 0.6248, 0.9021], ["N", 0.7937, 0.634, 0.9603], ["O", 0.784, 0.3674, 0.8028], ["Hf", 0.9589, 0.7835, 0.9364], ["N", 0.8446, 0.2097, 0.6758], ["O", 0.0077, 0.7947, 0.7899], ["N", 0.1874, 0.9223, 0.8507], ["O", 0.2554, 0.392, 0.85], ["O", 0.3698, 0.2127, 0.6756], ["Hf", 0.6198, 0.6042, 0.764], ["O", 0.4447, 0.5161, 0.7365], ["Hf", 0.3061, 0.9733, 0.9327], ["O", 0.1542, 0.3309, 0.6738], ["O", 0.6531, 0.9811, 0.9075], ["Hf", 0.7594, 0.9707, 0.7596], ["Hf", 0.6059, 0.377, 0.8172], ["O", 0.4083, 0.236, 0.8395], ["Hf", 0.7607, 0.1553, 0.879], ["N", 0.1889, 0.3962, 0.7764], ["Hf", 0.8285, 0.9997, 0.9315], ["Hf", 0.8489, 0.5398, 0.7057], ["Hf", 0.9194, 0.5964, 0.8105], ["Hf", 0.3392, 0.046, 0.8211], ["O", 0.9535, 0.0098, 0.763], ["O", 0.4135, 0.9141, 0.8336], ["O", 0.6513, 0.8397, 0.957], ["Nb", 0.0628, 0.9572, 0.8731], ["O", 0.6794, 0.3531, 0.679], ["O", 0.0343, 0.688, 0.7235], ["O", 0.4713, 0.3946, 0.7864], ["O", 0.1421, 0.8305, 0.9606], ["O", 0.3315, 0.6721, 0.96], ["O", 0.1924, 0.1187, 0.7979], ["Hf", 0.1767, 0.5199, 0.9329], ["Hf", 0.256, 0.7714, 0.8629], ["O", 0.944, 0.2825, 0.8501], ["O", 0.9626, 0.957, 0.9581], ["Hf", 0.4692, 0.0259, 0.7534], ["O", 0.5335, 0.1745, 0.7944], ["N", 0.5861, 0.9735, 0.7863], ["Nb", 0.0228, 0.3421, 0.6973], ["O", 0.6575, 0.8275, 0.6748], ["O", 0.3032, 0.2381, 0.7364], ["O", 0.3667, 0.6816, 0.8467], ["O", 0.8885, 0.8712, 0.9018], ["Hf", 0.4721, 0.3364, 0.7079], ["O", 0.0272, 0.5046, 0.9588], ["Hf", 0.4321, 0.5565, 0.8705], ["O", 0.3785, 0.6298, 0.9072], ["O", 0.0636, 0.6315, 0.8436], ["O", 0.571, 0.4809, 0.8545], ["Hf", 0.4865, 0.8151, 0.9295]]}, "definitions": "The barrier for holes is the channel's valence edge less the insulator's, and that for electrons is the insulator's conduction edge less the channel's. By our own rule, the glass's valence edge passes over one filled level for every 20 anions, which in oxides usually puts it 0.2 to 0.7 eV under the highest, and with nitrogen can put it further. Its conduction edge passes over up to as many empty levels that are spread over fewer than ten atoms.", "run_times": ["r²SCAN and HSE06 on the channel's crystal (4 atoms): 11 s on 16 vCPUs (Intel Xeon).", "melt, quench and vibrations of the glass with PET-MAD, 6 runs (101 atoms): 1,010 to 2,439 s each on 4 vCPUs (AMD EPYC, Intel Xeon).", "r²SCAN relaxation of the glass in the DFT code, 6 runs (101 atoms): 142 to 716 s each on 16 vCPUs (AMD EPYC, Intel Xeon).", "levels of the glass in the DFT code, once with HSE06 and twice with dielectric-dependent PBE0, 6 runs (101 atoms): 367 to 940 s each on 16 vCPUs (AMD EPYC, Intel Xeon).", "melt and quench of the insulator on the channel with PET-MAD, 10 runs (280 atoms): 668 to 1,831 s each on 16 vCPUs (AMD EPYC, Intel Xeon).", "r²SCAN relaxation of the stack in the DFT code, 10 runs (370 atoms): 425 to 1,279 s each on 16 vCPUs (Intel Xeon)."]}